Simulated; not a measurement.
{"film": "amorphous In–Ga–Zn oxide (In:Ga:Zn = 5:1:6)", "defect": "one H in an oxygen vacancy", "method": "Plane-wave PAW DFT in VASP 6.6.1, with the potentials In_d, Ga_d_GW, Zn, O and H, at 450 eV, in a periodic amorphous cell of about 72 metal atoms, made self-consistent at the one k-point (¼, ¼, ¼). Each run begins with a rough one in PBEsol, which in a charged cell gives a BRMIX warning, as it starts from neutral atoms. Every run is a single point at a structure that r²SCAN relaxed in our DFT code, in a cell that a learned potential had quenched. A defect's structure is a minimum from a search about one site. It needn't be the lowest there, nor its charge the stable one. The cell has one defect for about 100 O, and a uniform background cancels any charge. Its O are matched to the perfect film's by the least movement, which also names any vacant site, and a distance from the defect is from the nearest of that site and its H. r²SCAN and LAK are meta-GGAs, and HSE06 is a screened hybrid. A quadrupole coupling, as NMR sees it, is C_Q = eQV_zz/h, where V_zz is the largest principal value in size of the electric field gradient at the nucleus, with the atoms at rest and no spin. η is that tensor's asymmetry, from 0 to 1, and near 1 the sign of C_Q means little. Q is 2.85783 for ²H, −25.58 for ¹⁷O, 772 for ¹¹⁵In, 107 for ⁷¹Ga and 122 for ⁶⁷Zn, in mb (Pyykkö, Mol. Phys. 116, 1328, 2018), the last good to 8%. The cores are frozen, so their polarisation is left out. The atoms described are any H, any hydroxyl's O, the nearest metal to any H on metal and, where electrons are trapped, the nearby metal or pair of metals whose spheres gain most s electrons in r²SCAN. Beside an H, those must also match the metals that hold the electrons in our DFT code. If that leaves no O or no metal, the most changed one is added, which is that within 4 Å whose 1s level the defect moves most, up or down. In, Ga and Zn count as bonded to O within 2.65, 2.35 and 2.5 Å, and to H within 2.45, 2.2 and 2.25, and H to O within 1.3.", "film's_making": "The film is modelled by 7 cubic, periodic and stoichiometric cells of 162 atoms, with no surface and no hydrogen of their own. A learned potential cooled each from a melt, at 10 K/ps from 1,900 to 700 K, at no pressure. 1 more of this film's cells was dropped for beginning to crystallise. r²SCAN relaxed the cells to zero pressure, though a cube keeps a shear stress of about 1 GPa, and aged them: it put a vacancy (neutral, and +2) or a proton at each O, or a hydride beside each metal atom, relaxed, undid that and relaxed again, and kept any form that was over 0.04 eV lower with no O–O or metal–metal bond. A wider search can still find lower ones. A sputtered or ALD film isn't made so, and its structure may differ.", "known_errors": "Against PySCF's r²SCAN with all electrons in 11 small molecules, the gradients at In, Ga and Zn were on average 10 to 12% too small with the usual potentials, and 2 to 4% with semicore ones, which free the next s and p shells. With either they were about 4% too small at O, and 3% too large at H. In four cells of amorphous InGaZnO₄, semicore potentials raised In's by 10%, Ga's by 9% and Zn's by 4%. No value here is corrected for that. In five defects' cells with the usual potentials, a cutoff of 600 eV or four k-points moved an element's in r²SCAN by under 1% on average. No larger cell was tried, and no second code has repeated a film.", "lab_check": "Against seven measured couplings of Zn, Ga and O in crystalline oxides and hydroxides, r²SCAN's median miss was 20%, which misses our bar of 15%, LAK's 20% and HSE06's 18%. r²SCAN's were 20 to 26% too small at three Ga, 43% at the one Zn, and up to 17% too large at three O. With semicore potentials, which we tried afterwards, its median miss was 18%. We found none at In or H, or in a film.", "series": "Quadrupole couplings: single H atoms in oxygen vacancies in amorphous In–Ga–Zn oxide (In:Ga:Zn = 5:1:6)", "cell": {"name": "cell 7, site 100", "atoms_with_no_defect": "In30 Ga6 Zn36 O90", "side_Å": 12.73, "film's_density_g/cm³": 6.14}, "charge": "+1", "hydrogen_is": "H on metal", "metals_about_the_vacant_site_in_the_perfect_film": "In3Zn", "atoms_within_4_Å_of_the_defect_or_described_below,_by_their_numbers_in_this_cell,_xyz_in_Å": "the vacant site: -0.28 0.38 0.10; H 161: 0.00 0.00 0.00; Zn 48: 1.10 -0.07 -1.34; In 14: -0.49 -1.85 0.58; In 0: 0.17 1.29 2.29; O 125: -1.70 1.93 1.62; O 160: -2.17 -1.51 -0.65; O 111: 1.47 -1.81 1.45; In 28: -1.95 0.10 -2.07; O 123: -0.93 1.98 -2.07; In 20: -1.28 2.99 -0.31; O 96: 0.00 -0.72 -2.83; O 73: 2.09 1.30 1.57; O 81: 2.83 -0.74 -0.63; O 116: 2.08 1.58 -1.81; O 98: 0.71 3.50 0.18; Zn 38: 2.33 2.38 -0.10; O 74: -3.58 0.95 -0.86; In 23: 3.16 -0.57 1.57; Zn 36: 2.39 -2.63 -0.33; O 122: 0.48 -3.59 -0.13; O 146: -1.23 -2.47 2.39; Zn 39: -3.59 1.67 0.99; O 104: 0.22 -0.12 3.72; Zn 46: 0.36 -2.69 -2.90", "nuclei": [{"nucleus": "²H of atom 161", "is": "an H on metal", "neighbours_(and_how_many_O_each_metal_has)": "Zn at 1.74 Å (3 O), In at 2.00 Å (4 O); nearest O at 2.73 and 2.74 Å", "C_Q_MHz": {"r²SCAN": 0.031, "LAK": 0.032, "HSE06": 0.033}, "η": {"r²SCAN": 0.82, "LAK": 0.84, "HSE06": 0.83}}, {"nucleus": "¹⁷O of atom 125", "is": "the most changed O within 4 Å", "neighbours_(and_how_many_O_each_metal_has)": "Zn at 2.01 Å (4 O), In at 2.09 Å (4 O), In at 2.24 Å (5 O), In at 2.30 Å (6 O)", "from_the_defect_Å": 2.6, "in_the_perfect_film": "Zn at 1.96 Å (4 O), In at 2.13 Å (5 O), In at 2.17 Å (6 O), In at 2.22 Å (5 O)", "moved_from_there_Å": 0.24, "in_the_perfect_film_in_r²SCAN": {"C_Q_MHz": 3.52, "η": 0.48}, "C_Q_MHz": {"r²SCAN": 3.26, "LAK": 3.01, "HSE06": 3.43}, "η": {"r²SCAN": 0.76, "LAK": 0.76, "HSE06": 0.73}}, {"nucleus": "⁶⁷Zn of atom 48", "is": "the nearest metal to an H on metal", "neighbours": "O at 1.95, 1.98 and 1.99 Å; H at 1.74 Å; nearest metal Zn at 2.75 Å", "from_the_defect_Å": 1.74, "in_the_perfect_film": "O at 1.98, 1.99, 1.99 and 2.00 Å; nearest metal Zn at 2.74 Å", "moved_from_there_Å": 0.09, "in_the_perfect_film_in_r²SCAN": {"C_Q_MHz": -12.8, "η": 0.86}, "C_Q_MHz": {"r²SCAN": -18.0, "LAK": -18.2, "HSE06": -18.6}, "η": {"r²SCAN": 0.88, "LAK": 0.89, "HSE06": 0.87}}], "other_atoms_within_4_Å": {"columns": "the atom (and its neighbours), its distance from the defect in Å, C_Q in MHz in the perfect film in r²SCAN, the same here in r²SCAN, LAK and HSE06, and η here in r²SCAN", "rows": ["In 14 (4 O and 1 H, was 5 O) 2.00 -143 146 145 159 0.97", "In 0 (4 O, was 5 O) 2.41 180 277 276 295 0.25", "O 160 (In2Zn, was In2Zn2) 2.73 4.71 4.99 4.63 5.22 0.32", "O 111 (In2Zn2) 2.74 2.46 2.32 2.15 2.45 0.42", "In 28 (5 O) 2.76 130 -154 -151 -163 0.97", "O 123 (In3, was In3Zn) 2.77 3.61 4.49 4.17 4.76 0.24", "In 20 (5 O) 2.83 246 -191 -190 -202 0.99", "O 96 (In2Zn2) 2.92 2.23 2.26 2.11 2.40 0.91", "O 73 (In3Zn) 2.92 1.64 -2.34 -2.19 -2.51 0.80", "O 81 (InZn3) 2.99 2.10 2.12 2.04 2.15 0.45", "O 116 (InZn3) 3.18 -2.98 -2.82 -2.61 -2.99 0.27", "O 98 (In3Zn) 3.28 -2.24 -1.89 -1.80 -1.94 0.23", "Zn 38 (4 O) 3.29 21.0 20.3 20.8 20.6 0.69", "O 74 (InZn3) 3.49 -1.92 -1.54 -1.42 -1.68 0.76", "In 23 (6 O) 3.57 225 218 217 228 0.14", "Zn 36 (5 O) 3.57 19.5 -17.9 -18.4 -18.5 1.00", "O 122 (In2Zn2) 3.63 2.67 2.57 2.42 2.74 0.44", "O 146 (In2Zn) 3.65 4.12 4.10 3.70 4.37 0.62", "Zn 39 (4 O) 3.66 -21.9 -17.3 -17.6 -18.0 0.98", "O 104 (In2Zn) 3.68 5.31 5.49 5.11 5.71 0.30", "Zn 46 (4 O) 3.98 -13.9 -12.7 -13.0 -13.2 0.33"]}, "run_times": ["r²SCAN ground state, with core levels and field gradients, in VASP, 2 runs (162 atoms): 381 to 623 s each on 16 vCPUs (AMD EPYC, Intel Xeon).", "LAK ground state, with core levels and field gradients, in VASP (162 atoms): 921 s on 16 vCPUs (AMD EPYC).", "HSE06 ground state, with core levels and field gradients, in VASP (162 atoms): 3,914 s on 16 vCPUs (AMD EPYC)."]}